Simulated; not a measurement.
{"formula": "CaIn2Sb2", "space_group": "R-3m", "property": "Mössbauer parameters", "of": {"nucleus": "121Sb"}, "method": {"name": "r²SCAN+rVV10", "program": "dft", "known_error": "In our tests its isomer shifts missed 16 measured ones by 0.5 mm/s on average, and its quadrupole couplings missed 83 measured ones of various elements, three of them Sb's, by 10% in the median."}, "notes": ["The parameters are for atoms at rest. Velocities are for the γ ray of 37.13 keV. The coupling is eQVzz, for the ground level's tabulated quadrupole moment Q of −543 mb (Stone, IAEA, INDC(NDS)-0833, 2021).", "The isomer shift is against InSb, from the density at the nucleus by a straight line that is fitted to the measured shifts of 16 sites. In our tests that line put InSb itself at +0.47 mm/s, and not at zero. How well it ranks similar crystals hasn't been tested.", "Spin–orbit coupling is left out, which can move the gradients at and beside In and Sb. In our tests it moved some heavy elements' by next to nothing, and Bi's in Bi₂Se₃ by over half."], "structure": {"cell": {"a": 4.471, "c": 27.507}, "sites": [["Ca", "3a", 0, 0, 0], ["In", "6c", 0, 0, 0.4495], ["Sb", "6c", 0, 0, 0.263]], "relaxed_in": "r²SCAN+rVV10", "starting_structure": "a calculated one from the Alexandria database"}, "values": {"sites": {"Sb": {"isomer_shift_mm_per_s": 0.85, "quadrupole_coupling_mm_per_s": 3.85, "Vzz_1e21_V_per_m2": -8.78, "asymmetry": 0, "Vzz_axis": "along c"}}}, "ground_state": {"method": "r²SCAN+rVV10", "program": "dft", "energy_above_hull_meV_per_atom": 0, "magnetic_order": "none"}, "notes_on_the_results": {"notes": ["By Löwdin's projections, Sb's valence shell holds 1.50 s and 3.83 p electrons, of which the p orbital along the axis of Vzz holds 1.37 electrons, and the two across it 1.23 each on average. These counts move charge from anions to cations, so they compare only between sites with like neighbours, and to about 0.03 electron. In our tests an imbalance of under 0.2 electron followed the gradient poorly. In a few test crystals an s electron was worth about −19 mm/s of shift, and a p electron +1."]}, "run_times": {"this_property": ["r²SCAN+rVV10 single point with electric field gradients, 2 runs (5 atoms): 7 s (1,372 k-points) and 10 s (2,700 k-points) on 16 vCPUs (AMD EPYC).", "r²SCAN+rVV10 single point (5 atoms, 722 k-points): 19 s on 4 vCPUs (AMD EPYC).", "Together these used 5.8 vCPU-minutes."]}}